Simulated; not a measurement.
{"formula": "ZrCo2Zn", "space_group": "Fm-3m", "property": "altermagnetism and spin splitting", "method": {"name": "r²SCAN", "program": "dft", "known_error": "Its classing of a given order agreed with a second analysis for all 137 antiferromagnets in our tests, so it is as sure as the calculated order and structure."}, "notes": ["The remaining notes are on the crystal's structure and ground state.", "r²SCAN puts the magnetic metals Cr, Fe and Co too low in energy beside many of their compounds, so one that has been made can seem unstable, most of all where that element is among its competing phases.", "r²SCAN can give a metal moments that are too large, or that the real one lacks, and can choose the wrong order."], "caution": "The crystal's structure or ground state is in some doubt; see the notes after the results.", "values": {"is_altermagnet": false, "largest_spin_moment_within_a_sphere_μB": 1.3}, "structure": {"cell": {"a": 6.062}, "sites": [["Zr", "4a", 0, 0, 0], ["Co", "8c", 0.25, 0.25, 0.25], ["Zn", "4b", 0.5, 0.5, 0.5]], "relaxed_in": "r²SCAN", "starting_structure": "a calculated one from the Materials Project"}, "ground_state": {"method": "r²SCAN", "program": "dft", "energy_above_hull_meV_per_atom": 34, "magnetic_order": "antiferromagnetic"}, "notes_on_the_results": {"notes": ["In the calculated order, spins are opposed in 1/3 of the Co–Co pairs at 3.03 Å and in 2/3 at 4.29 Å. The real crystal's pattern can be another.", "It isn't an altermagnet, since a translation takes one spin's atoms to the other's, which makes the two spins' bands the same at every k-point. None of the orders that were searched is one.", "The remaining notes are on the crystal's structure and ground state.", "In its magnetic order, a distortion strains the crystal by up to 2.2%, which is averaged out in the structure that is given."]}}